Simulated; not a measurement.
{"reaction": "GeMe3(iPr-amd) → GeMe3 + iPr-amd", "what": "Loss of iPr-amd from (N,N'-diisopropylacetamidinato)trimethylgermane as a radical, in the gas", "ligands": {"Me": "methyl", "iPr-amd": "N,N'-diisopropylacetamidinato"}, "about": "Each species is calculated as one uncharged molecule in vacuum, in its lowest form found, whatever its form in a real solid, liquid or vapour. Molecules are chosen to fill series, and some have never been made.", "series": ["Loss of iPr-amd from MMe3(iPr-amd) as a radical, in the gas", "Loss of X from GeMe3X as a radical, in the gas"], "method": {"program": "The DFT code, in Gaussian basis sets, with all electrons and scalar relativity (X2C).", "structures": "Shapes, conformers and spins were searched with the learned potential OrbMol-v2. The lowest few of each spin were then relaxed in PBE0-D3(BJ), which also gave the harmonic vibrations. That used x2c-TZVPPall on C and H, and the energies' basis on other atoms.", "energies": "Single points on those structures, each with a search for lower electronic states, in x2c-TZVPPall (quadruple zeta from K on) with added diffuse functions, and with no counterpoise correction. Open shells are unrestricted, and so is a singlet where that lowers it. Each species has the spin that is lowest in ωB97M-V, which is the main method. ωB97M(2) is a double hybrid.", "CCSD(T)": "On restricted Hartree–Fock orbitals, in x2c-TZVPPall, plus MP2's change on going to x2c-QZVPPall with added diffuse functions. Hf to Hg instead have cc-pwCVTZ-PP and cc-pwCVQZ-PP, with core potentials. The valence is correlated, with any shells just under it, and the rest is frozen. It isn't extrapolated to a complete basis.", "thermal_terms": "An ideal gas at 1 bar, of rigid rotors with PBE0-D3(BJ)'s unscaled harmonic vibrations. The entropy of modes under about 100 cm⁻¹ is damped by Grimme's formula. Only one conformer counts, so entropies and free energies of floppy molecules are rough. All the methods share these terms, and the spin–orbit shift.", "charges_and_bond_orders": "Intrinsic charges and spin populations come from the DFT code's own form of intrinsic atomic orbitals, and bond orders are Wiberg–Mayer indices in similar orbitals.", "spin_orbit_coupling": "Only degenerate radicals' first-order lowering is counted, from their PBE0 orbitals, or for a free atom from the DFT code's built-in PBE atom."}, "check_against_measurements": "This reaction counts as unchecked, as the check had too few cases like it. On 36 measured main-group bond enthalpies (nearly all to H, halogens or alkyls, and none of them to Ga or In), ωB97M-V is off by a mean of 10 kJ/mol (3.1%), and passes the marks that were set beforehand.", "check_of_the_search": "Of 139 random reactions that were searched again, with 2.5 times the effort and other random starts, 0 of 263 species and 2 of 32 saddles came out over 4 kJ/mol lower. The largest fall in a barrier was 41 kJ/mol (13%). The reaction enthalpies moved by a mean of 0.1 kJ/mol (0.04%). That leaves out 1 whose repeat hadn't ended.", "products_less_reactants": {"enthalpy_at_298_K_kJ_per_mol": {"ωB97M-V": 319.6, "PBE0-D3(BJ)": 305.5, "r²SCAN-D4": 288.9, "ωB97M(2)": 328.1, "CCSD(T)": 326.1}, "agreement": "The 5 values agree on its sign. They span 39 kJ/mol, or 12% of ωB97M-V's.", "its_parts_kJ_per_mol": {"ωB97M-V electronic energy": 333.1, "spin–orbit shift": 0.0, "PBE0-D3(BJ) zero-point energy": -15.2, "heating to 298 K": 1.8}, "PBE0-D3(BJ)_entropy_at_298_K_J_per_mol_K": 213, "ωB97M-V_Gibbs_energy_at_1_bar_kJ_per_mol": {"298 K": 256, "500 K": 212, "700 K": 168}, "D3(BJ)_dispersion's_part_of_PBE0's_value_kJ_per_mol": 31.2}, "the_broken_bond_in_PBE0-D3(BJ)": {"ligand": "iPr-amd", "binds": "by 1 of its 2 possible donor atoms", "distances_Å": {"Ge–N": [1.9, 2.714]}, "sum_of_those_bonds'_orders": 0.81, "relaxed_force_constant_N_per_m": 255, "ligand's_intrinsic_charge_e": -0.35, "ligand's_Bader_charge_e": -0.59, "electronic_energy_to_part_the_unrelaxed_fragments_kJ_per_mol": 366, "their_relaxation_afterwards_kJ_per_mol": {"the rest": -6, "the ligand": -42}}, "ceilings_on_the_rate": {"method": "A rough ceiling, as no path was searched: the equilibrium constant, times the rate at which the two products would rejoin if every collision of hard spheres 5 Å across did so, and at most kT/h. A barrier to rejoining, a change of spin or the need to line up makes the real rate lower, perhaps by powers of ten. It's the forward rate alone, in the high-pressure limit, so a small molecule at a reactor's pressure can be far slower, and a surface far faster. The rates aren't checked against measurements, and an error of 10 kJ/mol changes one 8-fold at 300 °C. The methods share their entropies, whose error can be tenfold too, and isn't in the spread.", "200 °C": {"log10_of_the_rate_per_s": {"ωB97M-V": -14.4, "PBE0-D3(BJ)": -12.8, "r²SCAN-D4": -11.0, "ωB97M(2)": -15.3, "CCSD(T)": -15.1}, "spread_across_methods_in_powers_of_ten": 4.3, "in_ωB97M-V": {"set_by": "the products' parting", "ΔH_kJ_per_mol": 318, "log10_of_the_prefactor_of_exp(−ΔH/RT)_per_s": 20.8}}, "300 °C": {"log10_of_the_rate_per_s": {"ωB97M-V": -8.2, "PBE0-D3(BJ)": -6.9, "r²SCAN-D4": -5.4, "ωB97M(2)": -9.0, "CCSD(T)": -8.8}, "spread_across_methods_in_powers_of_ten": 3.6, "in_ωB97M-V": {"set_by": "the products' parting", "ΔH_kJ_per_mol": 317, "log10_of_the_prefactor_of_exp(−ΔH/RT)_per_s": 20.7}}, "400 °C": {"log10_of_the_rate_per_s": {"ωB97M-V": -3.9, "PBE0-D3(BJ)": -2.8, "r²SCAN-D4": -1.5, "ωB97M(2)": -4.6, "CCSD(T)": -4.4}, "spread_across_methods_in_powers_of_ten": 3.0, "in_ωB97M-V": {"set_by": "the products' parting", "ΔH_kJ_per_mol": 316, "log10_of_the_prefactor_of_exp(−ΔH/RT)_per_s": 20.6}}}, "species": [{"species": "GeMe3(iPr-amd)", "name": "(N,N'-diisopropylacetamidinato)trimethylgermane", "formula": "C11H26GeN2", "spin": "singlet", "starts_relaxed": {"by the learned potential": 40, "by DFT, until clearly higher": 3}, "in_PBE0-D3(BJ)": {"bonds_to_the_centre": [{"ligand": "Me", "count": 2, "distances_Å": {"Ge–C": 1.945}, "bond_order": 0.9, "relaxed_force_constant_N_per_m": 260, "ligand's_intrinsic_charge_e": -0.24}, {"ligand": "Me", "count": 1, "distances_Å": {"Ge–C": 1.962}, "bond_order": 0.88, "relaxed_force_constant_N_per_m": 241, "ligand's_intrinsic_charge_e": -0.27}, {"ligand": "iPr-amd", "count": 1, "binds": "by 1 of its 2 possible donor atoms", "distances_Å": {"Ge–N": [1.9, 2.714]}, "sum_of_those_bonds'_orders": 0.81, "relaxed_force_constant_N_per_m": 255, "ligand's_intrinsic_charge_e": -0.35}], "angles_degrees": {"C–Ge–C": [105, 107, 115], "C–Ge–N": [109, 110]}, "centre's_charge_e": {"intrinsic": 1.1, "Bader": 1.76}, "dipole_moment_D": 1.89, "highest_filled_level_eV": -5.85, "orbital_gap_eV": 5.56, "zero_point_energy_kJ_per_mol": 933.1, "entropy_at_298_K_J_per_mol_K": 609, "strongest_harmonic_infrared_bands_[cm⁻¹,km/mol]": [[1361, 120], [1434, 178], [1696, 419], [3122, 102], [3128, 112]], "atoms_Å": "Ge 0.000 0.000 0.000; C -0.997 1.532 0.663; H -1.039 2.303 -0.109; H -2.006 1.229 0.931; H -0.500 1.951 1.539; C 1.760 0.667 -0.555; H 1.568 1.466 -1.276; H 2.358 1.085 0.253; H 2.337 -0.106 -1.061; C -0.745 -0.839 -1.588; H -0.581 -1.915 -1.538; H -0.257 -0.447 -2.482; H -1.816 -0.657 -1.641; C -4.347 -1.033 1.002; C -3.288 -2.102 1.222; C -3.449 -3.237 0.217; N -1.990 -1.492 1.086; C -0.947 -1.898 1.708; C -0.926 -3.007 2.727; N 0.236 -1.286 1.379; C 1.409 -1.397 2.236; C 2.640 -1.883 1.484; C 1.677 -0.108 3.005; H -4.244 -0.603 0.003; H -5.352 -1.450 1.097; H -4.236 -0.227 1.728; H -3.446 -2.512 2.230; H -3.292 -2.860 -0.796; H -4.448 -3.675 0.272; H -2.716 -4.026 0.395; H -0.133 -3.722 2.509; H -1.871 -3.542 2.732; H -0.757 -2.619 3.734; H 1.188 -2.160 2.983; H 2.417 -2.808 0.948; H 2.990 -1.148 0.761; H 3.456 -2.078 2.182; H 1.919 0.715 2.332; H 0.800 0.180 3.587; H 2.519 -0.235 3.690"}}, {"species": "GeMe3", "name": "trimethylgermanium", "formula": "C3H9Ge", "spin": "doublet", "⟨S²⟩_in_ωB97M-V": 0.751, "starts_relaxed": {"by the learned potential": 16, "by DFT, until clearly higher": 1}, "in_PBE0-D3(BJ)": {"bonds_to_the_centre": [{"ligand": "Me", "count": 3, "distances_Å": {"Ge–C": 1.962}, "bond_order": 0.94, "relaxed_force_constant_N_per_m": 238, "ligand's_intrinsic_charge_e": -0.24}], "angles_degrees": {"C–Ge–C": [110]}, "centre's_charge_e": {"intrinsic": 0.71, "Bader": 1.12}, "centre's_intrinsic_spin_population": 0.85, "dipole_moment_D": 0.63, "highest_filled_level_eV": -5.24, "orbital_gap_eV": 3.33, "zero_point_energy_kJ_per_mol": 285.1, "entropy_at_298_K_J_per_mol_K": 354, "strongest_harmonic_infrared_bands_[cm⁻¹,km/mol]": [[592, 64], [840, 120], [3043, 33], [3132, 24], [3158, 20]], "atoms_Å": "Ge 0.000 0.000 0.000; C 1.305 0.403 -1.408; H 0.815 0.469 -2.379; H 1.784 1.363 -1.193; H 2.074 -0.368 -1.454; C -1.364 1.409 0.058; H -0.885 2.368 0.274; H -2.096 1.201 0.838; H -1.881 1.484 -0.898; C 0.912 -0.106 1.733; H 1.391 0.853 1.950; H 1.676 -0.882 1.718; H 0.201 -0.328 2.529"}}, {"species": "iPr-amd", "name": "the neutral radical of the N,N'-diisopropylacetamidinato ligand", "formula": "C8H17N2", "smiles": "CC([N]C(C)C)=NC(C)C", "spin": "doublet", "⟨S²⟩_in_ωB97M-V": 0.785}], "run_times": ["search over shapes, conformers and spins, with the learned potential OrbMol-v2, 3 runs (13 to 40 atoms): 43 to 879 s each on 4 vCPUs (AMD EPYC).", "PBE0-D3(BJ) relaxations and vibrations, in the DFT code (40 atoms): 618 s on 16 vCPUs (AMD EPYC).", "single points in four functionals, with PBE0's charges and bond orders, in the DFT code (40 atoms): 299 s on 16 vCPUs (AMD EPYC).", "PBE0-D3(BJ) relaxations and vibrations, in the DFT code (13 atoms): 67 s on 4 vCPUs (AMD EPYC).", "single points in four functionals, with PBE0's charges and bond orders, in the DFT code (13 atoms): 63 s on 4 vCPUs (AMD EPYC).", "PBE0-D3(BJ) relaxations and vibrations, in the DFT code (27 atoms): 157 s on 8 vCPUs (AMD EPYC).", "single points in four functionals, with PBE0's charges and bond orders, in the DFT code (27 atoms): 99 s on 8 vCPUs (AMD EPYC).", "CCSD(T) in a triple-zeta basis, and MP2 in a quadruple-zeta one, in the DFT code, 2 runs (27 to 40 atoms): 72 to 93 s each on one H200.", "CCSD(T) in a triple-zeta basis, and MP2 in a quadruple-zeta one, in the DFT code (13 atoms): 96 s on 16 vCPUs (AMD EPYC).", "PBE0-D3(BJ) single points of the two unrelaxed fragments, in the DFT code (27 atoms): 12 s on 16 vCPUs (AMD EPYC)."]}